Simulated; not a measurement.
{"formula": "C14H11O4Rb", "space_group": "C2/c", "property": "spin–orbit splittings at the band edges", "method": {"name": "r²SCAN with spin–orbit coupling", "program": "dft", "known_error": "In our tests on 11 semiconductors with no atom heavier than tellurium, r²SCAN's split-off energies were typically 5% under the measured ones (in Carrier and Wei, arXiv:cond-mat/0403409), while its gaps are usually too narrow, and its spin splittings have had only one test against measurement (Sakano et al., arXiv:1205.3005)."}, "notes": ["The bands, and so the gap, were made self-consistent with spin–orbit coupling, with no atom moved.", "The crystal has an inversion, which with time reversal keeps every level twofold, so no band's spins are split.", "Coordinates of k are in the reciprocal axes of the conventional cell.", "The remaining notes are on the crystal's structure and ground state.", "The gap in r²SCAN+rVV10 is typically 20 to 30% too narrow, by our tests."], "structure": {"cell": {"a": 28.871, "b": 6.817, "c": 6.381, "beta": 99.91}, "sites": [["Rb", "4e", 0, 0.2192, 0.25], ["H", "4e", 0, 0.6537, 0.25], ["H", "8f", 0.1, 0.415, 0.4794], ["H", "8f", 0.1424, 0.0676, 0.0374], ["H", "8f", 0.182, 0.4255, 0.4159], ["H", "8f", 0.2254, 0.0814, 0.979], ["H", "8f", 0.2453, 0.2619, 0.6716], ["C", "8f", 0.0671, 0.2329, 0.8042], ["C", "8f", 0.1164, 0.2408, 0.7628], ["C", "8f", 0.1276, 0.3419, 0.588], ["C", "8f", 0.1517, 0.1456, 0.9027], ["C", "8f", 0.1738, 0.3479, 0.5531], ["C", "8f", 0.1979, 0.1536, 0.8691], ["C", "8f", 0.209, 0.2552, 0.6952], ["O", "8f", 0.0382, 0.3579, 0.6974], ["O", "8f", 0.0557, 0.1154, 0.934]], "relaxed_in": "r²SCAN+rVV10", "starting_structure": "a measured one from the Crystallography Open Database"}, "values": {"r²SCAN_gap_without_the_coupling_eV": 3.87, "r²SCAN_gap_with_the_coupling_eV": 3.87, "valence_top_at": "Γ", "conduction_bottom_at": "zone-boundary point k = (1, 0, 0)", "valence_spin_splitting_meV": 0, "valence_spin_splitting_coefficient_α_eV_Å": 0, "conduction_spin_splitting_meV": 0, "conduction_spin_splitting_coefficient_α_eV_Å": 0}, "ground_state": {"method": "r²SCAN+rVV10", "program": "dft", "energy_above_hull_meV_per_atom": 145, "magnetic_order": "none"}, "notes_on_the_results": {"notes": ["Without the coupling, neither edge is a threefold level that lies clear of the other bands, so no split-off energy is given.", "The remaining notes are on the crystal's structure and ground state.", "Its volume ends 6% smaller than in the measured structure from which it began. The calculation leaves out thermal and zero-point expansion."]}, "run_times": {"this_property": ["r²SCAN single point, 2 runs (60 atoms): 13 s (20 k-points) and 18 s (64 k-points) on 16 vCPUs (AMD EPYC).", "r²SCAN single point with band energies, 2 runs (60 atoms, 20 k-points): 12 s (bands at 10 k-points) and 15 s (bands at 33 k-points) on 16 vCPUs (AMD EPYC).", "r²SCAN+SOC single point with band energies (60 atoms, 20 k-points, with a search for the band edges over many further k-points): 28 s on 16 vCPUs (AMD EPYC).", "Together these used 23 vCPU-minutes."]}}